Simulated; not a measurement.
{"material": "Sr on Ga₂AsP(001)", "family": "semiconductors under one contact", "design": {"semiconductor": "Ga2AsP", "face": "(001)", "contact": "Sr"}, "name": "Sr on Ga₂AsP(001)", "semiconductor": "Ga2AsP", "semiconductor_face": "(001)", "contact": "Sr", "contact_structure": "fcc", "contact_space_group": "Fm-3m", "spin": "none, so any magnetic order is left out", "terminating_element": null, "segregated_element": null, "method": "Periodic cells of alternating semiconductor and contact, each with two interfaces and its own orientation of the contact, which takes the strain. The learned potential PET-MAD chose each cell's endings and arrangement. Our DFT code then relaxed all but the semiconductor's middle in r²SCAN (PAW, 480 eV). A barrier joins r²SCAN's Fermi level to the bulk's HSE06 band edges through the electrostatic potential in that middle, with spin–orbit coupling in the valence edge. It and the interface energy are means of the cell's two interfaces. The interface energy is against the bulk semiconductor and the strained contact, whose strain energy is the learned potential's, at the chemical potentials given, which are in the middle of any range that is left free, and against the pure element for any added atoms. That with no reservoir has each cell at the potentials that favour it least, of those that the two crystals allow with the difference between the two mixed elements held as given. A relaxation has settled once its forces are under 0.12 eV/Å and the next step promises under 0.03 eV, or once they are under 0.35 eV/Å and two steps have gained under 0.03 eV.", "check_against_measurements": {"summary": "The calculated electron barriers were compared with 84 published values, for cleanly laid metals and a few silicides on 16 semiconductors, and their difference between two semiconductors under one contact was 0.42 eV off (root mean square), or 0.38 eV without two partly finished cases. Diamond, SiC, GaN and ZnO were then set aside, as their barriers had been 0.6 to 1.2 eV off in separate checks of changing the contact, and on the other eleven it was 0.30 eV off, against 0.58 eV for predicting none, with barriers that were 0.16 eV too low on average, and nearly 0.4 eV on ZnS, ZnTe and CdTe. The difference between two contacts on one III–V crystal was worse than predicting none, and so was that between two nitrides or other such compounds on Si or Ge. On Ge, counting a later comparison, six of the seven contacts that were calculated under 0.35 eV measure 0.49 to 0.60. The ordered alloys, InAs, GaSb, AlSb, AlP, BP, BAs, BeTe, CdSe, the polar faces of CdS, compound contacts on any of these but Si and Ge, hole barriers, interface energies and the effect of changing the face are unchecked.", "properties": {"electron barrier": {"bar": "missed, with an error in a change of 0.42 eV, against a bar of 0.40 and 1.50 for predicting no change, once two partly finished cases are counted", "least_change_taken_as_resolved": "0.45 eV"}}, "failed": {"a barrier's change between two contacts on one III–V crystal": "an error in a change of 0.22 eV, against a bar of 0.40 and 0.17 for predicting no change", "a barrier's change between two nitrides or other such compounds on Si or Ge": "an error in a change of 0.36 eV, against a bar of 0.40 and 0.26 for predicting no change"}}, "notes": ["arsenic's chemical potential is against its layers as r²SCAN relaxed them, which lie much further apart than in grey arsenic", "every interface is clean and at 0 K; the search lets the outer 3 to 4 Å of each crystal mix, which for a reactive metal can take up most or all of the contact, as that may be only 11 Å thick", "the search is short and can miss the lowest arrangement, and the barriers have no image lowering or band bending", "the k-mesh is shifted to leave out the zone's centre, so states at a band's very edge aren't sampled; a negative barrier means that the Fermi level lies in the band, and its size is rough", "VASP supplied the band edges' small steps from the k-mesh to the true extrema, and the spin–orbit shift", "the two mixed elements' chemical potentials differ as the energies of formation of GaAs and GaP do, or as nearly as the contact allows", "Ga₂AsP is an ordered crystal, which stands for the alloy with equal parts"], "caution": "Some of these results are doubtful; see the notes after them.", "electron_barrier_eV": 0.76, "hole_barrier_eV": 1.05, "hse06_band_gap_eV": 1.81, "interface_energy_J_per_m2": -2.67, "interface_energy_with_no_reservoir_J_per_m2": -2.4, "values_are": "means over the cells", "cells_without_a_result": 0, "barrier_standard_error_eV": 0.14, "barrier_standard_error_is": "from the 0.14 eV by which such a contact's cells usually scatter", "chemical_potentials_against_the_elements_eV": {"Ga": -0.44, "As": -0.44, "P": -0.59, "Sr": 0.0}, "cells": [{"contact_face": "(100)", "contact_strains_percent": [1.9, 1.9], "area_angstrom2": 77.2, "formula": "As27Ga45P24Sr21", "electron_barrier_eV": 0.76, "hole_barrier_eV": 1.05, "interface_energy_J_per_m2": -2.67, "rough_electron_barriers_at_the_semiconductors_upper_and_lower_faces_from_the_field_in_its_middle_eV": [0.65, 0.87], "k_mesh": [4, 4, 1], "largest_force_eV_per_angstrom": 0.14, "relaxation_settled": true, "thickest_mixed_layer_angstrom": 6.5, "contact_atoms": 21, "contact_atoms_over_3.6_angstrom_from_the_semiconductors": 0, "structure_from_the_learned_potential": {"lattice_angstrom": [[-7.861, 3.931, 0.0], [-3.93, -7.861, 0.0], [-0.151, -5.191, 38.165]], "species": ["Sr", "Sr", "As", "P", "Sr", "Sr", "P", "P", "Sr", "P", "Sr", "Sr", "Sr", "Sr", "Ga", "Ga", "Ga", "Ga", "Ga", "As", "As", "As", "As", "As", "Ga", "Ga", "Ga", "Ga", "Ga", "P", "P", "P", "P", "P", "Ga", "Ga", "Ga", "Ga", "Ga", "As", "As", "As", "As", "As", "Ga", "Ga", "Ga", "Ga", "Ga", "P", "P", "P", "P", "P", "Ga", "Ga", "Ga", "Ga", "Ga", "As", "As", "As", "As", "As", "Ga", "Ga", "Ga", "Ga", "Ga", "P", "P", "P", "P", "P", "Ga", "Ga", "Ga", "Ga", "Ga", "As", "As", "As", "As", "As", "Ga", "Ga", "Ga", "Ga", "Ga", "P", "P", "P", "P", "P", "Ga", "Ga", "Ga", "Ga", "Ga", "Sr", "Sr", "Sr", "Sr", "As", "As", "Sr", "As", "As", "Sr", "Sr", "Sr", "As", "Sr", "Sr", "Sr", "Sr", "As"], "cartesian_positions_angstrom": [[-1.38, -4.78, -16.42], [0.497, -0.841, -16.285], [-2.4, -1.846, -16.538], [-4.287, -5.817, -15.758], [-5.32, -3.027, -16.35], [-3.364, 1.027, -16.072], [-8.358, -3.915, -15.833], [-7.866, -0.134, -13.569], [-2.137, -2.056, -13.459], [-3.989, 0.148, -13.32], [-5.77, -5.62, -13.025], [-9.826, -2.402, -13.357], [-6.036, 1.852, -12.29], [-5.851, -1.764, -12.12], [-0.443, -0.004, -11.319], [-7.88, -3.936, -11.244], [-3.503, -3.978, -11.293], [-3.062, 0.024, -11.083], [-8.755, -0.058, -11.205], [-7.926, 1.921, -9.821], [-3.944, -5.916, -9.781], [-3.845, -1.97, -9.771], [-7.927, -1.97, -9.763], [-7.813, -5.883, -9.748], [-5.92, 1.927, -8.342], [-5.883, -1.934, -8.334], [-1.944, -1.974, -8.257], [-9.88, -2.014, -8.293], [-5.857, -5.842, -8.282], [-9.833, -3.973, -6.97], [-1.967, -3.958, -6.955], [-5.893, -3.887, -6.961], [-5.896, -0.002, -6.964], [-1.959, 0.019, -6.959], [-7.861, -3.931, -5.61], [-7.861, 0.0, -5.61], [-3.93, -3.931, -5.61], [-3.93, 0.0, -5.61], [0.0, 0.0, -5.61], [-7.861, -1.965, -4.171], [-7.861, 1.965, -4.171], [-3.93, -1.965, -4.171], [-3.93, 1.965, -4.171], [-3.93, -5.896, -4.171], [-9.826, -1.965, -2.731], [-1.965, -1.965, -2.731], [-5.896, -1.965, -2.731], [-5.896, 1.965, -2.731], [-5.896, -5.896, -2.731], [-9.826, -3.931, -1.39], [-1.965, -3.931, -1.39], [-5.896, -3.931, -1.39], [-5.896, 0.0, -1.39], [-1.965, 0.0, -1.39], [-7.861, -3.931, -0.048], [-7.861, 0.0, -0.048], [-3.93, -3.931, -0.048], [-3.93, 0.0, -0.048], [0.0, 0.0, -0.048], [-7.861, -1.965, 1.39], [-7.861, 1.965, 1.39], [-3.93, -1.965, 1.39], [-3.93, 1.965, 1.39], [-3.93, -5.896, 1.39], [-9.826, -1.965, 2.83], [-1.965, -1.965, 2.83], [-5.896, -1.965, 2.83], [-5.896, 1.965, 2.83], [-5.896, -5.896, 2.83], [-9.826, -3.931, 4.172], [-1.965, -3.931, 4.172], [-5.896, -3.931, 4.172], [-5.896, 0.0, 4.172], [-1.965, 0.0, 4.172], [-7.861, -3.931, 5.513], [-7.861, 0.0, 5.513], [-3.93, -3.931, 5.513], [-3.93, 0.0, 5.513], [0.0, 0.0, 5.513], [-7.875, -1.964, 6.959], [-7.838, 1.959, 6.953], [-3.877, -1.968, 6.957], [-3.924, 1.967, 6.969], [-4.003, -5.896, 6.953], [-5.859, -2.012, 8.335], [-5.884, 1.965, 8.39], [-9.904, -1.924, 8.343], [-1.898, -1.953, 8.412], [-5.935, -5.882, 8.46], [-9.893, -3.881, 9.723], [-1.938, -0.017, 9.82], [-5.883, -3.883, 9.791], [-1.978, -3.916, 9.775], [-5.751, -0.064, 9.778], [-7.814, -0.938, 10.538], [-7.926, -3.52, 11.123], [-3.958, -7.464, 11.193], [-3.727, -0.894, 11.199], [-3.871, -3.516, 11.303], [-6.229, 1.779, 12.092], [-6.054, -5.609, 12.525], [-9.814, -1.72, 12.837], [-5.973, -1.999, 13.174], [-3.866, 0.083, 13.557], [-8.036, 0.526, 14.406], [-1.192, -0.402, 15.279], [-10.351, -2.867, 15.661], [-6.189, -4.265, 15.475], [-3.217, -3.846, 15.73], [-5.236, 2.041, 15.594], [-7.638, -1.804, 16.467], [-1.73, -0.568, 18.469], [-10.6, -3.514, 18.666], [-8.366, 0.788, 19.313], [-6.474, -5.469, 18.336], [-4.514, -1.254, 19.296], [-5.496, 1.478, 18.596]]}, "structure_relaxed_in_r2scan": {"lattice_angstrom": [[-7.861, 3.931, 0.0], [-3.93, -7.861, 0.0], [-0.198, -5.141, 38.294]], "species": ["Sr", "Sr", "As", "P", "Sr", "Sr", "P", "P", "Sr", "P", "Sr", "Sr", "Sr", "Sr", "Ga", "Ga", "Ga", "Ga", "Ga", "As", "As", "As", "As", "As", "Ga", "Ga", "Ga", "Ga", "Ga", "P", "P", "P", "P", "P", "Ga", "Ga", "Ga", "Ga", "Ga", "As", "As", "As", "As", "As", "Ga", "Ga", "Ga", "Ga", "Ga", "P", "P", "P", "P", "P", "Ga", "Ga", "Ga", "Ga", "Ga", "As", "As", "As", "As", "As", "Ga", "Ga", "Ga", "Ga", "Ga", "P", "P", "P", "P", "P", "Ga", "Ga", "Ga", "Ga", "Ga", "As", "As", "As", "As", "As", "Ga", "Ga", "Ga", "Ga", "Ga", "P", "P", "P", "P", "P", "Ga", "Ga", "Ga", "Ga", "Ga", "Sr", "Sr", "Sr", "Sr", "As", "As", "Sr", "As", "As", "Sr", "Sr", "Sr", "As", "Sr", "Sr", "Sr", "Sr", "As"], "cartesian_positions_angstrom": [[-1.312, -4.831, -16.494], [0.535, -0.937, -16.136], [-2.383, -1.924, -16.584], [-4.228, -5.898, -15.792], [-5.269, -3.142, -16.494], [-3.343, 0.955, -16.145], [-8.278, -3.942, -15.821], [-7.884, -0.102, -13.527], [-2.188, -2.087, -13.539], [-3.974, 0.156, -13.314], [-5.78, -5.604, -13.136], [-9.802, -2.418, -13.423], [-6.02, 1.848, -12.246], [-5.869, -1.781, -12.152], [-0.423, 0.01, -11.29], [-7.924, -3.918, -11.192], [-3.538, -3.972, -11.279], [-3.067, 0.031, -11.092], [-8.764, -0.033, -11.202], [-7.939, 1.94, -9.8], [-3.945, -5.902, -9.771], [-3.854, -1.967, -9.768], [-7.919, -1.929, -9.748], [-7.822, -5.894, -9.73], [-5.927, 1.929, -8.335], [-5.879, -1.916, -8.333], [-1.958, -1.967, -8.239], [-9.88, -2.009, -8.281], [-5.859, -5.833, -8.271], [-9.829, -3.97, -6.96], [-1.971, -3.954, -6.941], [-5.896, -3.875, -6.954], [-5.896, 0.006, -6.952], [-1.959, 0.027, -6.946], [-7.861, -3.931, -5.61], [-7.861, 0.0, -5.61], [-3.93, -3.931, -5.61], [-3.93, 0.0, -5.61], [0.0, 0.0, -5.61], [-7.861, -1.965, -4.171], [-7.861, 1.965, -4.171], [-3.93, -1.965, -4.171], [-3.93, 1.965, -4.171], [-3.93, -5.896, -4.171], [-9.826, -1.965, -2.731], [-1.965, -1.965, -2.731], [-5.896, -1.965, -2.731], [-5.896, 1.965, -2.731], [-5.896, -5.896, -2.731], [-9.826, -3.931, -1.39], [-1.965, -3.931, -1.39], [-5.896, -3.931, -1.39], [-5.896, 0.0, -1.39], [-1.965, 0.0, -1.39], [-7.861, -3.931, -0.048], [-7.861, 0.0, -0.048], [-3.93, -3.931, -0.048], [-3.93, 0.0, -0.048], [0.0, 0.0, -0.048], [-7.861, -1.965, 1.39], [-7.861, 1.965, 1.39], [-3.93, -1.965, 1.39], [-3.93, 1.965, 1.39], [-3.93, -5.896, 1.39], [-9.826, -1.965, 2.83], [-1.965, -1.965, 2.83], [-5.896, -1.965, 2.83], [-5.896, 1.965, 2.83], [-5.896, -5.896, 2.83], [-9.826, -3.931, 4.172], [-1.965, -3.931, 4.172], [-5.896, -3.931, 4.172], [-5.896, 0.0, 4.172], [-1.965, 0.0, 4.172], [-7.861, -3.931, 5.513], [-7.861, 0.0, 5.513], [-3.93, -3.931, 5.513], [-3.93, 0.0, 5.513], [0.0, 0.0, 5.513], [-7.876, -1.961, 6.95], [-7.827, 1.964, 6.943], [-3.876, -1.964, 6.95], [-3.927, 1.965, 6.963], [-4.012, -5.894, 6.949], [-5.862, -2.018, 8.336], [-5.882, 1.957, 8.398], [-9.905, -1.941, 8.332], [-1.891, -1.954, 8.4], [-5.946, -5.886, 8.471], [-9.876, -3.892, 9.709], [-1.951, -0.027, 9.802], [-5.883, -3.884, 9.782], [-1.981, -3.923, 9.737], [-5.773, -0.06, 9.778], [-7.833, -0.889, 10.604], [-7.922, -3.514, 11.101], [-3.959, -7.439, 11.147], [-3.744, -0.869, 11.186], [-3.868, -3.53, 11.249], [-6.171, 1.833, 12.106], [-6.012, -5.584, 12.592], [-9.858, -1.721, 12.907], [-5.956, -2.014, 13.218], [-3.844, 0.082, 13.519], [-7.996, 0.454, 14.296], [-1.186, -0.49, 15.264], [-10.36, -2.94, 15.655], [-6.162, -4.303, 15.47], [-3.207, -3.9, 15.951], [-5.224, 1.99, 15.641], [-7.646, -1.852, 16.402], [-1.76, -0.694, 18.42], [-10.603, -3.533, 18.708], [-8.346, 0.701, 19.411], [-6.442, -5.534, 18.333], [-4.553, -1.315, 19.389], [-5.477, 1.455, 18.655]]}}], "notes_on_the_results": {"notes": ["in cell 1 the two interfaces together are rich in the semiconductor's anions, as the search could choose among a face's endings and add atoms; a real contact with fewer to draw on could have another barrier", "in cell 1 none of the contact's atoms is clear of the semiconductor's, so the Fermi level is the reacted layer's, which needn't be a metal", "in its cell the two crystals have mixed, so the interface isn't abrupt: the barrier there is that of the mixed layer found, and not of the contact's own crystal and face, and the interface energy includes the heat of that reaction, as far as this thin cell and short search let it go", "the search could add or remove atoms at the chemical potentials given, as if from a reservoir, and the interface energy includes what that gained; had the two crystals been their only source, with pure elements left over or the alloy's proportions shifted, the same cells would give −2.40 J/m², or less if those elements reacted in turn", "along (001) this ordered alloy is a stack of pure planes, and the search tried only three of each face's four endings, so which parent compound's layer meets the contact, and a surplus of up to a plane, may come from that limit or from only a slight preference"]}, "run_times": ["structure search with the learned potential PET-MAD (117 atoms): 436 s on 16 vCPUs (AMD EPYC).", "r²SCAN relaxation in our DFT code (117 atoms): 313 s on 16 vCPUs (Intel Xeon).", "r²SCAN single point in our DFT code (117 atoms): 1,225 s on 16 vCPUs (Intel Xeon)."]}